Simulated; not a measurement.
{"material": "amorphous Zr₀.₇Tm₀.₃O₁.₈₅ on 4H-SiC", "family": "amorphous insulators on GaN and silicon carbide", "design": {"channel": "4H-SiC", "host": "Zr", "guest": "Tm", "share": 0.3, "nitrogen": 0}, "what": "one periodic stack of amorphous Zr₀.₇Tm₀.₃O₁.₈₅ and 4H-SiC(0001), with two interfaces", "formula": "Tm10Zr23C120H24O73Si120", "method": "Quenched from the melt with the learned potential PET-MAD, and partly relaxed in r²SCAN (our DFT code) with the channel's inner planes held. The barriers use this stack's line-up, HSE06 edges for the channel, and dielectric-dependent PBE0 edges for the vibrating glass. The channel is two mirrored halves, whose backs are capped with hydrogen and face each other across a gap.", "check_against_measurements": {"summary": "Barriers for holes were compared with 18 photoemission values from three groups, mostly of simple oxides on GaN. A change of insulator within one group's values was 0.63 eV off, against 1.03 eV for predicting no change, but among the metal oxides alone it was hardly better than predicting no change. Barriers for electrons failed the same check (1.6 eV off, no better than no change), and oxynitrides, the interface's own dipole and the other properties are unchecked.", "properties": {"barrier for holes": {"bar": "missed, with an error in a change of 0.63 eV, where 0.5 was allowed and predicting no change gives 1.03", "least_change_taken_as_resolved": "0.65 eV"}}, "failed": {"barrier for electrons": "an error in a change of 1.63 eV, against a bar of 0.50 and 1.60 for predicting no change"}}, "known_limit": "Against 12 measured cases on GaN and SiC, ten of this method's conduction edges were within about 0.8 eV, as often high as low. MgO's was about 3 eV too low, and that of an oxide of Al and Ti 1.5 eV too high. So a change in the barrier for electrons between insulators was no better than predicting none. Where our DFT code holds a lanthanide's 4f shell in the core, it uses pslibrary's PAW files with an added f projector. That projector was set by agreement with VASP, so a repeat in VASP isn't wholly independent.", "caveats": ["The learned potential treated Tm as Lu. DFT has Tm with its 4f shell in the core, so the edges leave out any 4f levels.", "By our own rule, a cell is partly crystallised if its cations' strongest Bragg peak is over half a perfect crystal's. Glassy ones have 0.15 to 0.4 of it, and some lie between.", "The hybrid's gaps of these glasses can miss those of real films by about 2 eV either way. Silica's is 9.9 eV against a measured 8.9 (Afanas'ev and Stesmans, 2000), and MgO's barriers on GaN are 2.3 eV for holes and 0.1 for electrons, against a measured 1.2 and 2.8 (Supardan and colleagues, 2019)."], "quench_ps": 13.8, "partly_crystallised": false, "strongest_bragg_peak_of_the_cations": 0.308, "barriers_ev": {"electrons": 0.824, "holes": 1.759}, "r2scan_gap_at_one_k_point_ev": 1.583, "largest_force_left_ev_angstrom": 0.104, "structure_from_learned_potential": {"lattice_angstrom": [[9.228, 5.328, 0.0], [-9.228, 5.328, 0.0], [0.0, 0.0, 44.037]], "sites_fractional": [["Si", 0.0035, 0.5, 0.6219], ["Si", 0.1654, 0.8284, 0.6227], ["Si", 0.0001, 0.0007, 0.6225], ["Si", 0.1637, 0.3309, 0.6233], ["Si", 0.3342, 0.6676, 0.6244], ["Si", 0.3302, 0.1648, 0.6237], ["Si", 0.5007, 0.4959, 0.6249], ["Si", 0.6663, 0.83, 0.6212], ["Si", 0.4949, 0.0009, 0.6216], ["Si", 0.6604, 0.3288, 0.6214], ["Si", 0.8347, 0.6604, 0.6216], ["Si", 0.8302, 0.165, 0.6223], ["C", 0.1685, 0.6653, 0.6078], ["C", 0.3281, 0.9984, 0.608], ["C", 0.1658, 0.166, 0.6083], ["C", 0.3342, 0.4993, 0.6104], ["C", 0.4997, 0.8329, 0.6086], ["C", 0.4955, 0.3305, 0.6082], ["C", 0.6664, 0.6626, 0.6086], ["C", 0.8325, 0.9987, 0.6082], ["C", 0.665, 0.1651, 0.6076], ["C", 0.8329, 0.4947, 0.6078], ["C", 0.9991, 0.8319, 0.6088], ["C", 0.9981, 0.331, 0.6083], ["Si", 0.1674, 0.6666, 0.5652], ["Si", 0.3321, 0.9999, 0.5653], ["Si", 0.1668, 0.1666, 0.5654], ["Si", 0.3336, 0.5, 0.5663], ["Si", 0.4995, 0.833, 0.5654], ["Si", 0.4985, 0.3328, 0.5654], ["Si", 0.6662, 0.6655, 0.5654], ["Si", 0.8333, 0.9999, 0.5651], ["Si", 0.6666, 0.1665, 0.565], ["Si", 0.8334, 0.499, 0.565], ["Si", 0.0, 0.8334, 0.5654], ["Si", 0.9996, 0.3329, 0.5653], ["C", 0.1667, 0.5, 0.551], ["C", 0.3333, 0.8333, 0.551], ["C", 0.1667, 1.0, 0.551], ["C", 0.3333, 0.3333, 0.551], ["C", 0.5, 0.6667, 0.551], ["C", 0.5, 0.1667, 0.551], ["C", 0.6667, 0.5, 0.551], ["C", 0.8333, 0.8333, 0.551], ["C", 0.6667, 1.0, 0.551], ["C", 0.8333, 0.3333, 0.551], ["C", 0.0, 0.6667, 0.551], ["C", 0.0, 0.1667, 0.551], ["Si", 0.1667, 0.5, 0.5079], ["Si", 0.3333, 0.8333, 0.5079], ["Si", 0.1667, 1.0, 0.5079], ["Si", 0.3333, 0.3333, 0.5079], ["Si", 0.5, 0.6667, 0.5079], ["Si", 0.5, 0.1667, 0.5079], ["Si", 0.6667, 0.5, 0.5079], ["Si", 0.8333, 0.8333, 0.5079], ["Si", 0.6667, 1.0, 0.5079], ["Si", 0.8333, 0.3333, 0.5079], ["Si", 0.0, 0.6667, 0.5079], ["Si", 0.0, 0.1667, 0.5079], ["C", 0.1667, 0.6667, 0.4936], ["C", 0.3333, 0.0, 0.4936], ["C", 0.1667, 0.1667, 0.4936], ["C", 0.3333, 0.5, 0.4936], ["C", 0.5, 0.8333, 0.4936], ["C", 0.5, 0.3333, 0.4936], ["C", 0.6667, 0.6667, 0.4936], ["C", 0.8333, 0.0, 0.4936], ["C", 0.6667, 0.1667, 0.4936], ["C", 0.8333, 0.5, 0.4936], ["C", 0.0, 0.8333, 0.4936], ["C", 0.0, 0.3333, 0.4936], ["Si", 0.1667, 0.6667, 0.4508], ["Si", 0.3333, 0.0, 0.4508], ["Si", 0.1667, 0.1667, 0.4508], ["Si", 0.3333, 0.5, 0.4508], ["Si", 0.5, 0.8333, 0.4508], ["Si", 0.5, 0.3333, 0.4508], ["Si", 0.6667, 0.6667, 0.4508], ["Si", 0.8333, 0.0, 0.4508], ["Si", 0.6667, 0.1667, 0.4508], ["Si", 0.8333, 0.5, 0.4508], ["Si", 0.0, 0.8333, 0.4508], ["Si", 0.0, 0.3333, 0.4508], ["C", 1.0, 0.5, 0.4366], ["C", 0.1667, 0.8333, 0.4366], ["C", 0.0, 0.0, 0.4366], ["C", 0.1667, 0.3333, 0.4366], ["C", 0.3333, 0.6667, 0.4366], ["C", 0.3333, 0.1667, 0.4366], ["C", 0.5, 0.5, 0.4366], ["C", 0.6667, 0.8333, 0.4366], ["C", 0.5, 1.0, 0.4366], ["C", 0.6667, 0.3333, 0.4366], ["C", 0.8333, 0.6667, 0.4366], ["C", 0.8333, 0.1667, 0.4366], ["Si", 1.0, 0.5, 0.3936], ["Si", 0.1667, 0.8333, 0.3936], ["Si", 0.0, 0.0, 0.3936], ["Si", 0.1667, 0.3333, 0.3936], ["Si", 0.3333, 0.6667, 0.3936], ["Si", 0.3333, 0.1667, 0.3936], ["Si", 0.5, 0.5, 0.3936], ["Si", 0.6667, 0.8333, 0.3936], ["Si", 0.5, 1.0, 0.3936], ["Si", 0.6667, 0.3333, 0.3936], ["Si", 0.8333, 0.6667, 0.3936], ["Si", 0.8333, 0.1667, 0.3936], ["C", 0.1667, 0.6667, 0.3793], ["C", 0.3333, 0.0, 0.3793], ["C", 0.1667, 0.1667, 0.3793], ["C", 0.3333, 0.5, 0.3793], ["C", 0.5, 0.8333, 0.3793], ["C", 0.5, 0.3333, 0.3793], ["C", 0.6667, 0.6667, 0.3793], ["C", 0.8333, 0.0, 0.3793], ["C", 0.6667, 0.1667, 0.3793], ["C", 0.8333, 0.5, 0.3793], ["C", 0.0, 0.8333, 0.3793], ["C", 0.0, 0.3333, 0.3793], ["H", 0.1667, 0.6667, 0.355], ["H", 0.3333, 0.0, 0.355], ["H", 0.1667, 0.1667, 0.355], ["H", 0.3333, 0.5, 0.355], ["H", 0.5, 0.8333, 0.355], ["H", 0.5, 0.3333, 0.355], ["H", 0.6667, 0.6667, 0.355], ["H", 0.8333, 0.0, 0.355], ["H", 0.6667, 0.1667, 0.355], ["H", 0.8333, 0.5, 0.355], ["H", 0.0, 0.8333, 0.355], ["H", 0.0, 0.3333, 0.355], ["Si", 0.9968, 0.4994, 0.0003], ["Si", 0.1657, 0.8363, 0.9987], ["Si", 0.0021, 0.0008, 0.0019], ["Si", 0.1678, 0.341, 0.0001], ["Si", 0.3334, 0.6712, 0.9998], ["Si", 0.3348, 0.1695, 0.0078], ["Si", 0.5004, 0.5086, 0.9975], ["Si", 0.6673, 0.8363, 0.9995], ["Si", 0.5034, 0.0062, 0.9993], ["Si", 0.6722, 0.3379, 0.9984], ["Si", 0.835, 0.6675, 0.9993], ["Si", 0.8378, 0.1676, 0.9989], ["C", 0.1661, 0.6697, 0.0134], ["C", 0.3329, 0.0012, 0.0145], ["C", 0.1683, 0.1722, 0.0145], ["C", 0.3348, 0.5046, 0.014], ["C", 0.5003, 0.837, 0.0139], ["C", 0.5023, 0.3385, 0.0121], ["C", 0.6683, 0.6686, 0.0134], ["C", 0.8348, 0.0006, 0.0144], ["C", 0.6707, 0.171, 0.0133], ["C", 0.8332, 0.5024, 0.0146], ["C", 0.0006, 0.8337, 0.0145], ["C", 0.001, 0.3354, 0.0148], ["Si", 0.1664, 0.6671, 0.0567], ["Si", 0.333, 0.9992, 0.0579], ["Si", 0.1664, 0.1678, 0.0582], ["Si", 0.3337, 0.5015, 0.0569], ["Si", 0.5002, 0.8339, 0.0569], ["Si", 0.5013, 0.3352, 0.0572], ["Si", 0.667, 0.6672, 0.0566], ["Si", 0.8328, 0.9996, 0.0572], ["Si", 0.6682, 0.1676, 0.0565], ["Si", 0.8335, 0.5003, 0.0571], ["Si", 0.9994, 0.8324, 0.0572], ["Si", 1.0, 0.3339, 0.0572], ["C", 0.1667, 0.5, 0.0713], ["C", 0.3333, 0.8333, 0.0713], ["C", 0.1667, 1.0, 0.0713], ["C", 0.3333, 0.3333, 0.0713], ["C", 0.5, 0.6667, 0.0713], ["C", 0.5, 0.1667, 0.0713], ["C", 0.6667, 0.5, 0.0713], ["C", 0.8333, 0.8333, 0.0713], ["C", 0.6667, 1.0, 0.0713], ["C", 0.8333, 0.3333, 0.0713], ["C", 0.0, 0.6667, 0.0713], ["C", 0.0, 0.1667, 0.0713], ["Si", 0.1667, 0.5, 0.1144], ["Si", 0.3333, 0.8333, 0.1144], ["Si", 0.1667, 1.0, 0.1144], ["Si", 0.3333, 0.3333, 0.1144], ["Si", 0.5, 0.6667, 0.1144], ["Si", 0.5, 0.1667, 0.1144], ["Si", 0.6667, 0.5, 0.1144], ["Si", 0.8333, 0.8333, 0.1144], ["Si", 0.6667, 1.0, 0.1144], ["Si", 0.8333, 0.3333, 0.1144], ["Si", 0.0, 0.6667, 0.1144], ["Si", 0.0, 0.1667, 0.1144], ["C", 0.1667, 0.6667, 0.1287], ["C", 0.3333, 0.0, 0.1287], ["C", 0.1667, 0.1667, 0.1287], ["C", 0.3333, 0.5, 0.1287], ["C", 0.5, 0.8333, 0.1287], ["C", 0.5, 0.3333, 0.1287], ["C", 0.6667, 0.6667, 0.1287], ["C", 0.8333, 0.0, 0.1287], ["C", 0.6667, 0.1667, 0.1287], ["C", 0.8333, 0.5, 0.1287], ["C", 0.0, 0.8333, 0.1287], ["C", 0.0, 0.3333, 0.1287], ["Si", 0.1667, 0.6667, 0.1715], ["Si", 0.3333, 0.0, 0.1715], ["Si", 0.1667, 0.1667, 0.1715], ["Si", 0.3333, 0.5, 0.1715], ["Si", 0.5, 0.8333, 0.1715], ["Si", 0.5, 0.3333, 0.1715], ["Si", 0.6667, 0.6667, 0.1715], ["Si", 0.8333, 0.0, 0.1715], ["Si", 0.6667, 0.1667, 0.1715], ["Si", 0.8333, 0.5, 0.1715], ["Si", 0.0, 0.8333, 0.1715], ["Si", 0.0, 0.3333, 0.1715], ["C", 1.0, 0.5, 0.1857], ["C", 0.1667, 0.8333, 0.1857], ["C", 0.0, 0.0, 0.1857], ["C", 0.1667, 0.3333, 0.1857], ["C", 0.3333, 0.6667, 0.1857], ["C", 0.3333, 0.1667, 0.1857], ["C", 0.5, 0.5, 0.1857], ["C", 0.6667, 0.8333, 0.1857], ["C", 0.5, 1.0, 0.1857], ["C", 0.6667, 0.3333, 0.1857], ["C", 0.8333, 0.6667, 0.1857], ["C", 0.8333, 0.1667, 0.1857], ["Si", 1.0, 0.5, 0.2287], ["Si", 0.1667, 0.8333, 0.2287], ["Si", 0.0, 0.0, 0.2287], ["Si", 0.1667, 0.3333, 0.2287], ["Si", 0.3333, 0.6667, 0.2287], ["Si", 0.3333, 0.1667, 0.2287], ["Si", 0.5, 0.5, 0.2287], ["Si", 0.6667, 0.8333, 0.2287], ["Si", 0.5, 1.0, 0.2287], ["Si", 0.6667, 0.3333, 0.2287], ["Si", 0.8333, 0.6667, 0.2287], ["Si", 0.8333, 0.1667, 0.2287], ["C", 0.1667, 0.6667, 0.243], ["C", 0.3333, 0.0, 0.243], ["C", 0.1667, 0.1667, 0.243], ["C", 0.3333, 0.5, 0.243], ["C", 0.5, 0.8333, 0.243], ["C", 0.5, 0.3333, 0.243], ["C", 0.6667, 0.6667, 0.243], ["C", 0.8333, 0.0, 0.243], ["C", 0.6667, 0.1667, 0.243], ["C", 0.8333, 0.5, 0.243], ["C", 0.0, 0.8333, 0.243], ["C", 0.0, 0.3333, 0.243], ["H", 0.1667, 0.6667, 0.2673], ["H", 0.3333, 0.0, 0.2673], ["H", 0.1667, 0.1667, 0.2673], ["H", 0.3333, 0.5, 0.2673], ["H", 0.5, 0.8333, 0.2673], ["H", 0.5, 0.3333, 0.2673], ["H", 0.6667, 0.6667, 0.2673], ["H", 0.8333, 0.0, 0.2673], ["H", 0.6667, 0.1667, 0.2673], ["H", 0.8333, 0.5, 0.2673], ["H", 0.0, 0.8333, 0.2673], ["H", 0.0, 0.3333, 0.2673], ["O", 0.1758, 0.8089, 0.7177], ["Zr", 0.848, 0.9144, 0.7453], ["Zr", 0.692, 0.6112, 0.8639], ["O", 0.6835, 0.3595, 0.962], ["Zr", 0.9736, 0.8643, 0.8094], ["O", 0.6674, 0.824, 0.6593], ["O", 0.4978, 0.9259, 0.7258], ["O", 0.8027, 0.0642, 0.7165], ["O", 0.2744, 0.6153, 0.7312], ["Zr", 0.5325, 0.2485, 0.8045], ["O", 0.8579, 0.2564, 0.7726], ["O", 0.988, 0.4918, 0.9634], ["O", 0.5197, 0.4961, 0.6623], ["O", 0.4266, 0.1673, 0.8429], ["Zr", 0.6078, 0.2662, 0.8751], ["Zr", 0.9866, 0.8435, 0.933], ["O", 0.244, 0.285, 0.8453], ["Zr", 0.7027, 0.6797, 0.6868], ["O", 0.1912, 0.3822, 0.7801], ["O", 0.6483, 0.2389, 0.713], ["O", 0.1435, 0.3171, 0.66], ["Tm", 0.7699, 0.0669, 0.8118], ["O", 0.6205, 0.7193, 0.8935], ["Zr", 0.6316, 0.5431, 0.7562], ["O", 0.9951, 0.5049, 0.7182], ["O", 0.6448, 0.3233, 0.6583], ["O", 0.6547, 0.8309, 0.9628], ["O", 0.8885, 0.8158, 0.7076], ["O", 0.3915, 0.3009, 0.7876], ["Tm", 0.7767, 0.9438, 0.875], ["O", 0.4262, 0.1312, 0.899], ["Zr", 0.0617, 0.725, 0.8728], ["O", 0.0063, 0.0139, 0.6601], ["O", 0.9477, 0.016, 0.7871], ["O", 0.9884, 0.4733, 0.8516], ["O", 0.3268, 0.6661, 0.9619], ["Tm", 0.1969, 0.718, 0.8116], ["O", 0.5975, 0.903, 0.8454], ["O", 0.0493, 0.6033, 0.9111], ["O", 0.3157, 0.5629, 0.9023], ["O", 0.8154, 0.7358, 0.7718], ["Zr", 0.6818, 0.1261, 0.746], ["Tm", 0.6182, 0.9684, 0.6839], ["O", 0.6364, 0.4448, 0.8981], ["Zr", 0.1522, 0.5125, 0.9324], ["O", 0.0271, 0.0106, 0.9651], ["Zr", 0.5109, 0.6915, 0.9329], ["Zr", 0.2471, 0.1134, 0.8717], ["O", 0.6979, 0.428, 0.7809], ["O", 0.4957, 0.5955, 0.779], ["O", 0.2668, 0.5658, 0.8329], ["O", 0.5047, 0.5782, 0.8454], ["Zr", 0.0125, 0.1622, 0.9341], ["O", 0.3333, 0.6786, 0.6616], ["Zr", 0.0637, 0.4307, 0.7535], ["Tm", 0.3138, 0.9418, 0.7524], ["O", 0.1675, 0.1834, 0.9037], ["Zr", 0.9979, 0.1718, 0.6892], ["O", 0.1532, 0.882, 0.7885], ["Tm", 0.2391, 0.25, 0.7479], ["Tm", 0.8238, 0.4445, 0.6877], ["O", 0.3673, 0.804, 0.782], ["Zr", 0.4839, 0.2853, 0.6951], ["Zr", 0.1785, 0.6548, 0.6929], ["O", 0.4716, 0.841, 0.9073], ["O", 0.0542, 0.0645, 0.7243], ["O", 0.8502, 0.6717, 0.9615], ["O", 0.7096, 0.2297, 0.8277], ["O", 0.0138, 0.5092, 0.6593], ["O", 0.5203, 0.1052, 0.7742], ["O", 0.0323, 0.545, 0.7869], ["O", 0.1601, 0.8151, 0.6597], ["Zr", 0.8625, 0.4484, 0.8165], ["O", 0.4978, 0.5283, 0.961], ["O", 0.6692, 0.4336, 0.8398], ["O", 0.4911, 0.0154, 0.9636], ["O", 0.3271, 0.1655, 0.6615], ["O", 0.3271, 0.115, 0.7218], ["O", 0.1001, 0.9367, 0.8489], ["O", 0.8071, 0.8119, 0.8434], ["O", 0.8725, 0.6863, 0.8981], ["Zr", 0.43, 0.7207, 0.8647], ["O", 0.4404, 0.3962, 0.7273], ["O", 0.8245, 0.1548, 0.6602], ["O", 0.6775, 0.9409, 0.7692], ["O", 0.1039, 0.3169, 0.7218], ["O", 0.8969, 0.9582, 0.9151], ["O", 0.9477, 0.6688, 0.8308], ["O", 0.8347, 0.6413, 0.6588], ["O", 0.6306, 0.7335, 0.7264], ["O", 0.1623, 0.343, 0.9627], ["O", 0.1665, 0.8505, 0.9616], ["Tm", 0.3621, 0.9428, 0.9259], ["O", 0.696, 0.5128, 0.7124], ["Zr", 0.8099, 0.4712, 0.9267], ["Zr", 0.3482, 0.4455, 0.8137], ["Zr", 0.468, 0.7439, 0.7528], ["O", 0.9096, 0.1373, 0.8506], ["O", 0.7666, 0.2982, 0.9027], ["O", 0.1539, 0.9031, 0.9037], ["O", 0.0267, 0.3292, 0.91], ["Tm", 0.1308, 0.9529, 0.6924], ["Tm", 0.0865, 0.3427, 0.8635], ["O", 0.2632, 0.7791, 0.8595], ["O", 0.8591, 0.1607, 0.9629], ["O", 0.49, 0.0114, 0.658]]}, "structure_after_r2scan": {"lattice_angstrom": [[9.228, 5.328, 0.0], [-9.228, 5.328, 0.0], [0.0, 0.0, 44.037]], "sites_fractional": [["Si", 0.004, 0.4997, 0.6216], ["Si", 0.1658, 0.8276, 0.6225], ["Si", 0.0003, 0.0002, 0.6224], ["Si", 0.1635, 0.3299, 0.6232], ["Si", 0.3348, 0.6675, 0.624], ["Si", 0.3303, 0.1638, 0.6235], ["Si", 0.5003, 0.4954, 0.6244], ["Si", 0.6671, 0.8288, 0.6211], ["Si", 0.4954, 0.001, 0.6214], ["Si", 0.6598, 0.3279, 0.6211], ["Si", 0.8347, 0.6594, 0.6216], ["Si", 0.8306, 0.1651, 0.6222], ["C", 0.1689, 0.6649, 0.6076], ["C", 0.3286, 0.9977, 0.6079], ["C", 0.1662, 0.1655, 0.6083], ["C", 0.3337, 0.4986, 0.6103], ["C", 0.5007, 0.8329, 0.6086], ["C", 0.4953, 0.3298, 0.608], ["C", 0.6668, 0.662, 0.6084], ["C", 0.8328, 0.9985, 0.6083], ["C", 0.6653, 0.1648, 0.6075], ["C", 0.8329, 0.494, 0.6078], ["C", 0.9992, 0.8313, 0.6089], ["C", 0.9985, 0.3308, 0.6081], ["Si", 0.1675, 0.6664, 0.5651], ["Si", 0.3321, 0.9998, 0.5653], ["Si", 0.167, 0.1665, 0.5655], ["Si", 0.3334, 0.4997, 0.5662], ["Si", 0.4998, 0.833, 0.5655], ["Si", 0.4984, 0.3326, 0.5653], ["Si", 0.6663, 0.6654, 0.5653], ["Si", 0.8334, 0.9999, 0.5652], ["Si", 0.6668, 0.1665, 0.565], ["Si", 0.8333, 0.4986, 0.565], ["Si", 0.0, 0.8333, 0.5655], ["Si", 0.9995, 0.3328, 0.5653], ["C", 0.1667, 0.5, 0.551], ["C", 0.3333, 0.8333, 0.551], ["C", 0.1667, 1.0, 0.551], ["C", 0.3333, 0.3333, 0.551], ["C", 0.5, 0.6667, 0.551], ["C", 0.5, 0.1667, 0.551], ["C", 0.6667, 0.5, 0.551], ["C", 0.8333, 0.8333, 0.551], ["C", 0.6667, 1.0, 0.551], ["C", 0.8333, 0.3333, 0.551], ["C", 0.0, 0.6667, 0.551], ["C", 0.0, 0.1667, 0.551], ["Si", 0.1667, 0.5, 0.5079], ["Si", 0.3333, 0.8333, 0.5079], ["Si", 0.1667, 1.0, 0.5079], ["Si", 0.3333, 0.3333, 0.5079], ["Si", 0.5, 0.6667, 0.5079], ["Si", 0.5, 0.1667, 0.5079], ["Si", 0.6667, 0.5, 0.5079], ["Si", 0.8333, 0.8333, 0.5079], ["Si", 0.6667, 1.0, 0.5079], ["Si", 0.8333, 0.3333, 0.5079], ["Si", 0.0, 0.6667, 0.5079], ["Si", 0.0, 0.1667, 0.5079], ["C", 0.1667, 0.6667, 0.4936], ["C", 0.3333, 0.0, 0.4936], ["C", 0.1667, 0.1667, 0.4936], ["C", 0.3333, 0.5, 0.4936], ["C", 0.5, 0.8333, 0.4936], ["C", 0.5, 0.3333, 0.4936], ["C", 0.6667, 0.6667, 0.4936], ["C", 0.8333, 0.0, 0.4936], ["C", 0.6667, 0.1667, 0.4936], ["C", 0.8333, 0.5, 0.4936], ["C", 0.0, 0.8333, 0.4936], ["C", 0.0, 0.3333, 0.4936], ["Si", 0.1667, 0.6667, 0.4508], ["Si", 0.3333, 0.0, 0.4508], ["Si", 0.1667, 0.1667, 0.4508], ["Si", 0.3333, 0.5, 0.4508], ["Si", 0.5, 0.8333, 0.4508], ["Si", 0.5, 0.3333, 0.4508], ["Si", 0.6667, 0.6667, 0.4508], ["Si", 0.8333, 0.0, 0.4508], ["Si", 0.6667, 0.1667, 0.4508], ["Si", 0.8333, 0.5, 0.4508], ["Si", 0.0, 0.8333, 0.4508], ["Si", 0.0, 0.3333, 0.4508], ["C", 1.0, 0.5, 0.4366], ["C", 0.1667, 0.8333, 0.4366], ["C", 0.0, 0.0, 0.4366], ["C", 0.1667, 0.3333, 0.4366], ["C", 0.3333, 0.6667, 0.4366], ["C", 0.3333, 0.1667, 0.4366], ["C", 0.5, 0.5, 0.4366], ["C", 0.6667, 0.8333, 0.4366], ["C", 0.5, 1.0, 0.4366], ["C", 0.6667, 0.3333, 0.4366], ["C", 0.8333, 0.6667, 0.4366], ["C", 0.8333, 0.1667, 0.4366], ["Si", 1.0, 0.5, 0.3936], ["Si", 0.1667, 0.8333, 0.3936], ["Si", 0.0, 0.0, 0.3936], ["Si", 0.1667, 0.3333, 0.3936], ["Si", 0.3333, 0.6667, 0.3936], ["Si", 0.3333, 0.1667, 0.3936], ["Si", 0.5, 0.5, 0.3936], ["Si", 0.6667, 0.8333, 0.3936], ["Si", 0.5, 1.0, 0.3936], ["Si", 0.6667, 0.3333, 0.3936], ["Si", 0.8333, 0.6667, 0.3936], ["Si", 0.8333, 0.1667, 0.3936], ["C", 0.1667, 0.6667, 0.3793], ["C", 0.3333, 0.0, 0.3793], ["C", 0.1667, 0.1667, 0.3793], ["C", 0.3333, 0.5, 0.3793], ["C", 0.5, 0.8333, 0.3793], ["C", 0.5, 0.3333, 0.3793], ["C", 0.6667, 0.6667, 0.3793], ["C", 0.8333, 0.0, 0.3793], ["C", 0.6667, 0.1667, 0.3793], ["C", 0.8333, 0.5, 0.3793], ["C", 0.0, 0.8333, 0.3793], ["C", 0.0, 0.3333, 0.3793], ["H", 0.1667, 0.6667, 0.355], ["H", 0.3333, 0.0, 0.355], ["H", 0.1667, 0.1667, 0.355], ["H", 0.3333, 0.5, 0.355], ["H", 0.5, 0.8333, 0.355], ["H", 0.5, 0.3333, 0.355], ["H", 0.6667, 0.6667, 0.355], ["H", 0.8333, 0.0, 0.355], ["H", 0.6667, 0.1667, 0.355], ["H", 0.8333, 0.5, 0.355], ["H", 0.0, 0.8333, 0.355], ["H", 0.0, 0.3333, 0.355], ["Si", 0.996, 0.4984, 0.0005], ["Si", 0.1654, 0.8357, 0.9987], ["Si", 0.0027, 0.0008, 0.0016], ["Si", 0.1674, 0.3397, 0.0001], ["Si", 0.3333, 0.6703, 0.9997], ["Si", 0.3346, 0.1689, 0.0076], ["Si", 0.4996, 0.5069, 0.9976], ["Si", 0.6665, 0.8348, 0.9992], ["Si", 0.5027, 0.0051, 0.999], ["Si", 0.6712, 0.3374, 0.9985], ["Si", 0.8346, 0.6671, 0.9993], ["Si", 0.8366, 0.1666, 0.9986], ["C", 0.1659, 0.6689, 0.0133], ["C", 0.3328, 0.0008, 0.0145], ["C", 0.1682, 0.1716, 0.0146], ["C", 0.3342, 0.5036, 0.0139], ["C", 0.5002, 0.8364, 0.0137], ["C", 0.5018, 0.3379, 0.0124], ["C", 0.6679, 0.6678, 0.0133], ["C", 0.8344, 0.9998, 0.014], ["C", 0.67, 0.1701, 0.0131], ["C", 0.833, 0.502, 0.0147], ["C", 0.0004, 0.8337, 0.0144], ["C", 0.0001, 0.3342, 0.0146], ["Si", 0.1663, 0.6669, 0.0566], ["Si", 0.3329, 0.9992, 0.0578], ["Si", 0.1664, 0.1677, 0.0581], ["Si", 0.3335, 0.5012, 0.0568], ["Si", 0.5003, 0.8338, 0.0566], ["Si", 0.501, 0.3349, 0.0573], ["Si", 0.6668, 0.6669, 0.0564], ["Si", 0.8327, 0.9992, 0.0568], ["Si", 0.6682, 0.1674, 0.0563], ["Si", 0.8334, 0.5002, 0.0571], ["Si", 0.9993, 0.8323, 0.0571], ["Si", 0.9997, 0.3336, 0.057], ["C", 0.1667, 0.5, 0.0713], ["C", 0.3333, 0.8333, 0.0713], ["C", 0.1667, 1.0, 0.0713], ["C", 0.3333, 0.3333, 0.0713], ["C", 0.5, 0.6667, 0.0713], ["C", 0.5, 0.1667, 0.0713], ["C", 0.6667, 0.5, 0.0713], ["C", 0.8333, 0.8333, 0.0713], ["C", 0.6667, 1.0, 0.0713], ["C", 0.8333, 0.3333, 0.0713], ["C", 0.0, 0.6667, 0.0713], ["C", 0.0, 0.1667, 0.0713], ["Si", 0.1667, 0.5, 0.1144], ["Si", 0.3333, 0.8333, 0.1144], ["Si", 0.1667, 1.0, 0.1144], ["Si", 0.3333, 0.3333, 0.1144], ["Si", 0.5, 0.6667, 0.1144], ["Si", 0.5, 0.1667, 0.1144], ["Si", 0.6667, 0.5, 0.1144], ["Si", 0.8333, 0.8333, 0.1144], ["Si", 0.6667, 1.0, 0.1144], ["Si", 0.8333, 0.3333, 0.1144], ["Si", 0.0, 0.6667, 0.1144], ["Si", 0.0, 0.1667, 0.1144], ["C", 0.1667, 0.6667, 0.1287], ["C", 0.3333, 0.0, 0.1287], ["C", 0.1667, 0.1667, 0.1287], ["C", 0.3333, 0.5, 0.1287], ["C", 0.5, 0.8333, 0.1287], ["C", 0.5, 0.3333, 0.1287], ["C", 0.6667, 0.6667, 0.1287], ["C", 0.8333, 0.0, 0.1287], ["C", 0.6667, 0.1667, 0.1287], ["C", 0.8333, 0.5, 0.1287], ["C", 0.0, 0.8333, 0.1287], ["C", 0.0, 0.3333, 0.1287], ["Si", 0.1667, 0.6667, 0.1715], ["Si", 0.3333, 0.0, 0.1715], ["Si", 0.1667, 0.1667, 0.1715], ["Si", 0.3333, 0.5, 0.1715], ["Si", 0.5, 0.8333, 0.1715], ["Si", 0.5, 0.3333, 0.1715], ["Si", 0.6667, 0.6667, 0.1715], ["Si", 0.8333, 0.0, 0.1715], ["Si", 0.6667, 0.1667, 0.1715], ["Si", 0.8333, 0.5, 0.1715], ["Si", 0.0, 0.8333, 0.1715], ["Si", 0.0, 0.3333, 0.1715], ["C", 1.0, 0.5, 0.1857], ["C", 0.1667, 0.8333, 0.1857], ["C", 0.0, 0.0, 0.1857], ["C", 0.1667, 0.3333, 0.1857], ["C", 0.3333, 0.6667, 0.1857], ["C", 0.3333, 0.1667, 0.1857], ["C", 0.5, 0.5, 0.1857], ["C", 0.6667, 0.8333, 0.1857], ["C", 0.5, 1.0, 0.1857], ["C", 0.6667, 0.3333, 0.1857], ["C", 0.8333, 0.6667, 0.1857], ["C", 0.8333, 0.1667, 0.1857], ["Si", 1.0, 0.5, 0.2287], ["Si", 0.1667, 0.8333, 0.2287], ["Si", 0.0, 0.0, 0.2287], ["Si", 0.1667, 0.3333, 0.2287], ["Si", 0.3333, 0.6667, 0.2287], ["Si", 0.3333, 0.1667, 0.2287], ["Si", 0.5, 0.5, 0.2287], ["Si", 0.6667, 0.8333, 0.2287], ["Si", 0.5, 1.0, 0.2287], ["Si", 0.6667, 0.3333, 0.2287], ["Si", 0.8333, 0.6667, 0.2287], ["Si", 0.8333, 0.1667, 0.2287], ["C", 0.1667, 0.6667, 0.243], ["C", 0.3333, 0.0, 0.243], ["C", 0.1667, 0.1667, 0.243], ["C", 0.3333, 0.5, 0.243], ["C", 0.5, 0.8333, 0.243], ["C", 0.5, 0.3333, 0.243], ["C", 0.6667, 0.6667, 0.243], ["C", 0.8333, 0.0, 0.243], ["C", 0.6667, 0.1667, 0.243], ["C", 0.8333, 0.5, 0.243], ["C", 0.0, 0.8333, 0.243], ["C", 0.0, 0.3333, 0.243], ["H", 0.1667, 0.6667, 0.2673], ["H", 0.3333, 0.0, 0.2673], ["H", 0.1667, 0.1667, 0.2673], ["H", 0.3333, 0.5, 0.2673], ["H", 0.5, 0.8333, 0.2673], ["H", 0.5, 0.3333, 0.2673], ["H", 0.6667, 0.6667, 0.2673], ["H", 0.8333, 0.0, 0.2673], ["H", 0.6667, 0.1667, 0.2673], ["H", 0.8333, 0.5, 0.2673], ["H", 0.0, 0.8333, 0.2673], ["H", 0.0, 0.3333, 0.2673], ["O", 0.174, 0.802, 0.7176], ["Zr", 0.8497, 0.9087, 0.744], ["Zr", 0.7003, 0.6156, 0.8622], ["O", 0.6803, 0.3594, 0.9621], ["Zr", 0.9681, 0.8529, 0.8086], ["O", 0.6698, 0.8208, 0.6591], ["O", 0.4954, 0.9163, 0.726], ["O", 0.8, 0.0525, 0.7157], ["O", 0.2798, 0.6123, 0.7297], ["Zr", 0.5314, 0.2357, 0.8057], ["O", 0.8627, 0.2406, 0.7696], ["O", 0.9853, 0.4889, 0.9636], ["O", 0.5198, 0.4965, 0.6617], ["O", 0.4253, 0.1512, 0.8445], ["Zr", 0.5928, 0.2689, 0.8788], ["Zr", 0.9862, 0.8423, 0.9328], ["O", 0.2471, 0.276, 0.8442], ["Zr", 0.6988, 0.6705, 0.6861], ["O", 0.1985, 0.3856, 0.7798], ["O", 0.649, 0.2262, 0.712], ["O", 0.1425, 0.3147, 0.6599], ["Tm", 0.7769, 0.0592, 0.811], ["O", 0.6206, 0.7164, 0.8929], ["Zr", 0.6376, 0.5363, 0.7557], ["O", 0.9971, 0.499, 0.7184], ["O", 0.6434, 0.3217, 0.6581], ["O", 0.6549, 0.8267, 0.9624], ["O", 0.8882, 0.81, 0.7071], ["O", 0.3876, 0.2852, 0.7885], ["Tm", 0.7716, 0.9471, 0.8762], ["O", 0.4111, 0.1312, 0.9018], ["Zr", 0.0571, 0.7142, 0.8722], ["O", 0.0062, 0.0122, 0.6601], ["O", 0.9508, 0.0092, 0.7867], ["O", 0.002, 0.4929, 0.8527], ["O", 0.3272, 0.665, 0.9618], ["Tm", 0.1991, 0.7009, 0.8123], ["O", 0.5921, 0.8983, 0.8457], ["O", 0.0501, 0.6072, 0.9126], ["O", 0.3133, 0.5557, 0.9029], ["O", 0.8182, 0.7292, 0.7712], ["Zr", 0.6789, 0.1143, 0.7457], ["Tm", 0.6135, 0.9607, 0.6835], ["O", 0.6328, 0.4515, 0.8996], ["Zr", 0.1505, 0.5114, 0.9329], ["O", 0.0308, 0.0131, 0.9648], ["Zr", 0.5114, 0.6855, 0.9328], ["Zr", 0.2392, 0.1022, 0.8708], ["O", 0.6958, 0.4209, 0.7825], ["O", 0.4984, 0.5841, 0.7781], ["O", 0.2662, 0.5513, 0.8346], ["O", 0.5133, 0.5811, 0.8437], ["Zr", 0.0104, 0.1621, 0.9343], ["O", 0.3372, 0.6807, 0.6613], ["Zr", 0.0584, 0.4206, 0.7537], ["Tm", 0.3116, 0.929, 0.753], ["O", 0.1504, 0.184, 0.8994], ["Zr", 0.997, 0.1691, 0.6886], ["O", 0.1463, 0.8602, 0.7892], ["Tm", 0.2401, 0.2443, 0.748], ["Tm", 0.8242, 0.4343, 0.6875], ["O", 0.3654, 0.7886, 0.7821], ["Zr", 0.4828, 0.2733, 0.695], ["Zr", 0.1804, 0.6508, 0.6924], ["O", 0.4735, 0.8368, 0.9076], ["O", 0.0544, 0.0601, 0.7242], ["O", 0.8497, 0.6706, 0.9616], ["O", 0.7181, 0.2268, 0.8246], ["O", 0.015, 0.5077, 0.6591], ["O", 0.5193, 0.0956, 0.7744], ["O", 0.0224, 0.5312, 0.7886], ["O", 0.1609, 0.8132, 0.6594], ["Zr", 0.8571, 0.4441, 0.8189], ["O", 0.4957, 0.5232, 0.9611], ["O", 0.655, 0.4175, 0.8417], ["O", 0.4885, 0.0107, 0.9633], ["O", 0.3263, 0.1627, 0.6614], ["O", 0.3265, 0.1051, 0.722], ["O", 0.1005, 0.9219, 0.8478], ["O", 0.8072, 0.825, 0.843], ["O", 0.8726, 0.6854, 0.8984], ["Zr", 0.4313, 0.7156, 0.8649], ["O", 0.442, 0.3867, 0.7271], ["O", 0.825, 0.1572, 0.6603], ["O", 0.6777, 0.9305, 0.7689], ["O", 0.1035, 0.3112, 0.7221], ["O", 0.8948, 0.9563, 0.9158], ["O", 0.9067, 0.6532, 0.8343], ["O", 0.8341, 0.6381, 0.6586], ["O", 0.631, 0.7241, 0.726], ["O", 0.1615, 0.3399, 0.9627], ["O", 0.1658, 0.849, 0.9616], ["Tm", 0.3561, 0.9336, 0.9259], ["O", 0.698, 0.5047, 0.7121], ["Zr", 0.81, 0.4751, 0.9278], ["Zr", 0.3534, 0.4393, 0.8131], ["Zr", 0.4689, 0.7326, 0.7524], ["O", 0.9114, 0.1402, 0.851], ["O", 0.761, 0.3015, 0.9032], ["O", 0.1505, 0.9003, 0.9033], ["O", 0.0202, 0.3298, 0.9109], ["Tm", 0.1295, 0.947, 0.6924], ["Tm", 0.0978, 0.3387, 0.8651], ["O", 0.2624, 0.7722, 0.8599], ["O", 0.8554, 0.1591, 0.9624], ["O", 0.491, 0.0126, 0.6578]]}, "definitions": "The barrier for holes is the channel's valence edge less the insulator's, and that for electrons is the insulator's conduction edge less the channel's. By our own rule, the glass's valence edge passes over one filled level for every 20 anions, which in oxides usually puts it 0.2 to 0.7 eV under the highest, and with nitrogen can put it further. Its conduction edge passes over up to as many empty levels that are spread over fewer than ten atoms.", "run_times": ["r²SCAN and HSE06 on the channel's crystal in our DFT code (8 atoms): 8 s on 16 vCPUs (Intel Xeon).", "melt, quench and vibrations of the glass with PET-MAD, 6 runs (97 atoms): 1,408 to 1,802 s each on 4 vCPUs (AMD EPYC).", "r²SCAN relaxation of the glass in our DFT code, 6 runs (97 atoms): 163 to 649 s each on 16 vCPUs (Intel Xeon).", "levels of the glass in our DFT code, once with HSE06 and twice with dielectric-dependent PBE0, 6 runs (97 atoms): 340 to 589 s each on 16 vCPUs (Intel Xeon).", "melt and quench of the insulator on the channel with PET-MAD, 10 runs (274 atoms): 843 to 2,779 s each on 16 vCPUs (AMD EPYC, Intel Xeon).", "r²SCAN relaxation of the stack in our DFT code, 10 runs (370 atoms): 366 to 692 s each on 16 vCPUs (Intel Xeon)."]}